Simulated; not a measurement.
{"formula": "Mg(H2SO4)2(HSO4)2", "space_group": "P2_1/c", "property": "band gap under pressure", "method": {"name": "r²SCAN+rVV10, from cells of slightly less and more volume with the shape and atoms relaxed, at 0 K", "program": "dft", "known_error": "In our tests of r²SCAN on nine mostly stiff crystals without moments, the gap's dE/d ln V was on average 1.0 eV from the measured one and its dE/dP 7 meV per GPa, though a soft crystal's error per GPa can be many times that."}, "notes": ["Its molecules, chains or layers are only weakly bound to one another, so the modulus, and any slope per GPa, is rough.", "The remaining notes are on the crystal's structure and ground state.", "The gap in r²SCAN+rVV10 is typically 20 to 30% too narrow, by our tests."], "values": {"gap_slope_with_pressure_meV_per_GPa": 108, "gap_slope_with_log_volume_eV": -2.19, "least_direct_gap_slope_with_log_volume_eV": -2.19, "hydrostatic_bulk_modulus_GPa": 20.3}, "structure": {"cell": {"a": 5.053, "b": 15.201, "c": 7.694, "beta": 104.6}, "sites": [["Mg", "2a", 0, 0, 0], ["H", "4e", 0.1728, 0.2316, 0.7984], ["H", "4e", 0.2797, 0.5246, 0.0901], ["H", "4e", 0.4403, 0.7384, 0.8597], ["S", "4e", 0.1345, 0.6664, 0.2486], ["S", "4e", 0.4195, 0.085, 0.7594], ["O", "4e", 0.0218, 0.1075, 0.1696], ["O", "4e", 0.0531, 0.2354, 0.3649], ["O", "4e", 0.2893, 0.6286, 0.1339], ["O", "4e", 0.2881, 0.0578, 0.8976], ["O", "4e", 0.2741, 0.0411, 0.5787], ["O", "4e", 0.2922, 0.5623, 0.6989], ["O", "4e", 0.3228, 0.7168, 0.4044], ["O", "4e", 0.3744, 0.1794, 0.7185]], "relaxed_in": "r²SCAN+rVV10", "starting_structure": "a calculated one from the Materials Project"}, "ground_state": {"method": "r²SCAN+rVV10", "program": "dft", "energy_above_hull_meV_per_atom": 0, "band_gap_eV": 6.96, "magnetic_order": "none"}, "notes_on_the_results": {"notes": ["With 2% less and more volume (steps of 0.02 in ln V), and the shape and atoms relaxed, the pressure changes by +0.44 and −0.37 GPa, which is a bulk modulus of 20.3 GPa. Each 1% of volume changes a by 0.23%, b by 0.08% and c by 0.68%, and the angles too.", "The r²SCAN+rVV10 gap changes by +45 meV when squeezed and by −42 meV when stretched, so dE/d ln V is −2.19 eV and dE/dP is 107.7 meV per GPa.", "The gap stays direct, so the least direct gap has nearly the same slope."]}, "run_times": {"this_property": ["r²SCAN+rVV10 relaxation in a fixed cell, 9 runs (54 atoms, 72 k-points): from 24 s (1 step) to 79 s (7 steps) on 16 vCPUs, summing to 8.4 min.", "r²SCAN+rVV10 single point with band energies, 3 runs (54 atoms, 20 k-points, bands at 52 k-points): 21 to 43 s each on 16 vCPUs (AMD EPYC), summing to 90 s.", "Together these used 2.6 vCPU-hours."]}}